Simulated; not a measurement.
{"material": "amorphous SiO₂/largely crystalline HfO₂ with an oxide layer of 50% In and 50% Sc", "family": "dipole layers between amorphous silica and largely crystalline hafnia", "design": {"dopant": "In", "codopant": "Sc", "share": 50}, "added_cations_1e14_per_cm2": {"In": 3.63, "Sc": 3.63}, "method": "Learned potentials made this structure. NEP89 quenched the two films, and PET-MAD relaxed them, and then, with every mass set to 25 u, melted the middle of the stack at 5000 K, held it at 3200 K for 4.5 ps, cooled it to 1400 K in 9 ps and then to 100 K, and relaxed it. r²SCAN at 500 eV (PAW, Γ point, dipole correction) then relaxed it for up to 12 steps, towards 0.12 eV/Å. Atoms tagged 0 stayed where the potentials put them, and those tagged 2 moved as one body. The undoped stacks' and crystalline oxides' values were calculated beforehand in the DFT code, with the same PAW files. A threshold shift is the vacuum step of a blank, which is the same stack with a layer of HfO₂, less this stack's.", "check_against_measurements": "This method missed its check: for six elements, differences between mean shifts were 0.32 V off, where 0.25 was allowed and predicting no change gives 0.44. That supports a large change's direction, and not its size. The other quantities are unchecked. No measured shift was compared for In. Measured with Sc alone, in other stacks: −0.05 V for a whole film of its oxide, with fixed charge taken out (Adachi et al., ECS Transactions 11(4), 157, 2007).", "limits": "There is no silicon channel, gate metal or fixed charge, and the layer was put at the interface by hand. The potentials have no explicit long-range electrostatics. PET-MAD's energies favour large dipoles more than r²SCAN's do, so it probably exaggerates differences between layers. The slab's free faces can set its gap. The melt's height is fixed by an assumed volume for each oxide, which the added thickness mostly repeats.", "note": "This is one small glass. Its step scatters from glass to glass by 0.6 to 1.2 V, depending on the layer, so only the mean of many is a prediction. A state's shares are as the DFT code divides it among the atoms, and another division would give other shares.", "zero_of_the_shifts": "The blank only adds HfO₂ to HfO₂, which should shift nothing, yet its vacuum step lies 0.26 ± 0.05 V from that of the stack with no layer, for an unknown cause. So the zero of these shifts is unsure by about that much, and those from the blank were mostly more negative than the measured ones. This layer's mean shift is negative from the blank and positive from the stack with no layer, so the calculation doesn't show which way it moves a threshold.", "threshold_shift_of_all_cells_V": {"mean": -0.08, "standard_error": 0.066, "cells": 127, "mean_from_the_stack_with_no_layer": 0.192}, "r2SCAN": {"vacuum_step_hafnia_less_silica_eV": -0.945, "slab_gap_eV": 3.14, "highest_filled_state_shares": {"O": 0.95, "Si": 0.01, "Hf": 0.03, "Sc": 0.01, "In": 0.0}, "lowest_empty_state_shares": {"O": 0.54, "Si": 0.01, "Hf": 0.06, "Sc": 0.07, "In": 0.32}, "threshold_shift_V": -0.071, "largest_force_left_eV_per_angstrom": 0.398, "dopants": {"In": {"effective_coordination_number": 5.03, "oxygen_bond_angstrom": 2.166, "share_of_its_oxygens_on_Si": 0.16, "share_of_its_oxygens_on_Hf": 0.74}, "Sc": {"effective_coordination_number": 4.65, "oxygen_bond_angstrom": 2.063, "share_of_its_oxygens_on_Si": 0.33, "share_of_its_oxygens_on_Hf": 0.56}}, "Si_O_Si_bridges": 45, "oxygens_on_one_Si": 6, "O_O_bonds": 0}, "structure_from_the_learned_potentials": {"cell_angstrom": [10.5, 10.5, 29.0], "elements": "O Si O O O Si Si Si Si O O Si O O O O Si O O O O O O Si O Si O O O O O Si O O O O Si O O Si O O Si O Si Si O O O Si Si Si Si O Si Si O Si O O O Si Si O O O O O O O O O O Hf O O O Hf Hf Hf O O O Hf O O O O Hf Hf Hf Hf O Hf Hf O O O O O Hf Hf O O O Hf Hf Hf O O O O O O O Hf O O O O O O O Hf O O Hf Hf Hf O O Hf O O O O Hf O O O O O O Hf Sc Sc O O O O In O O In Sc O O In In O Sc O O O", "tags": "10011101111111000001100011010111011110101011100001010001110100000111000122221112212121111111212211222121222122221112111221121212211122112211221211111111111111111111", "positions_angstrom": [[2.069, 10.345, 12.034], [4.524, 10.298, 5.891], [1.972, 4.996, 6.437], [3.546, 0.072, 9.981], [3.467, 3.205, 10.753], [3.99, 2.924, 12.277], [3.104, 3.962, 7.007], [9.992, 7.084, 12.301], [6.0, 9.3, 10.926], [1.018, 8.793, 10.072], [0.639, 6.094, 12.922], [1.353, 8.955, 11.653], [4.229, 1.331, 12.333], [7.481, 2.48, 9.872], [4.598, 0.019, 7.529], [3.506, 0.895, 5.228], [0.924, 6.164, 6.902], [7.426, 4.479, 6.284], [9.435, 8.549, 8.601], [6.577, 8.427, 14.124], [5.344, 3.81, 12.443], [1.912, 10.171, 6.833], [0.801, 6.593, 8.472], [9.848, 1.529, 6.235], [2.435, 7.796, 12.0], [5.845, 5.143, 11.668], [3.828, 8.836, 5.667], [8.342, 1.604, 12.201], [4.62, 3.964, 6.34], [3.006, 3.288, 13.497], [2.232, 5.412, 10.976], [0.024, 7.668, 9.425], [3.237, 8.404, 8.186], [4.695, 9.3, 11.953], [0.009, 8.633, 12.509], [4.607, 6.858, 15.85], [3.632, 0.033, 11.62], [7.57, 10.186, 7.484], [3.654, 6.778, 18.404], [2.565, 8.672, 6.711], [9.87, 6.861, 10.688], [9.697, 3.078, 6.642], [8.538, 2.139, 13.762], [6.059, 6.332, 12.767], [7.17, 7.552, 12.935], [2.15, 1.126, 6.111], [9.974, 0.565, 7.548], [9.91, 5.659, 6.518], [6.497, 2.114, 6.871], [3.412, 4.693, 10.092], [7.138, 0.727, 6.301], [7.833, 1.184, 10.759], [8.919, 4.444, 6.99], [8.658, 4.427, 8.609], [4.135, 9.626, 8.814], [7.37, 4.025, 9.486], [5.436, 8.872, 9.475], [2.193, 6.235, 12.389], [6.092, 4.233, 8.486], [8.914, 8.996, 16.116], [2.488, 2.455, 7.007], [8.942, 10.105, 8.367], [6.124, 3.7, 6.943], [1.508, 7.546, 6.228], [8.492, 1.073, 5.456], [7.213, 4.915, 10.826], [8.821, 0.242, 9.863], [8.626, 6.88, 13.111], [3.309, 4.565, 8.472], [6.03, 0.002, 5.355], [0.724, 1.404, 5.378], [4.723, 5.547, 10.563], [3.539, 2.693, 21.954], [5.289, 3.809, 22.235], [0.042, 5.219, 21.754], [5.282, 5.18, 23.704], [8.54, 6.053, 16.35], [7.125, 5.191, 19.579], [7.077, 10.445, 19.507], [7.042, 1.226, 23.345], [7.04, 10.47, 21.763], [8.794, 3.974, 20.046], [1.788, 10.43, 23.717], [5.182, 7.887, 17.534], [7.036, 7.943, 21.946], [5.312, 9.345, 20.105], [1.796, 9.242, 20.059], [5.283, 3.782, 16.011], [1.784, 2.562, 18.411], [3.684, 0.118, 19.611], [10.415, 10.477, 19.677], [3.379, 5.238, 19.648], [3.527, 5.22, 21.754], [8.692, 7.598, 17.724], [8.793, 3.808, 22.238], [8.786, 5.183, 23.705], [0.333, 6.492, 17.762], [7.064, 3.756, 18.099], [8.794, 10.43, 23.715], [5.29, 10.431, 23.718], [5.287, 9.061, 22.245], [1.788, 7.961, 18.447], [3.536, 10.469, 21.761], [7.664, 3.475, 14.071], [0.042, 2.693, 21.956], [3.533, 6.471, 23.339], [1.79, 3.81, 22.242], [0.033, 5.349, 19.631], [0.041, 10.471, 21.757], [0.035, 7.945, 21.949], [5.293, 2.373, 23.765], [1.782, 7.624, 23.769], [8.83, 6.474, 19.48], [6.56, 6.537, 18.205], [7.414, 1.053, 17.63], [3.54, 1.224, 23.345], [5.346, 1.321, 19.433], [0.056, 1.211, 17.896], [1.856, 1.236, 19.834], [1.792, 2.373, 23.772], [5.287, 7.621, 23.767], [3.564, 9.226, 18.11], [8.717, 9.302, 20.169], [7.034, 6.474, 23.334], [8.136, 0.91, 14.762], [7.032, 5.219, 21.75], [3.192, 10.155, 16.165], [8.787, 9.061, 22.241], [0.041, 1.222, 23.345], [5.254, 4.45, 20.064], [7.084, 8.958, 17.974], [8.78, 2.562, 18.259], [7.043, 2.694, 21.951], [8.783, 7.623, 23.766], [3.358, 1.3, 17.631], [1.774, 3.935, 20.108], [1.785, 9.061, 22.242], [3.535, 7.944, 21.955], [0.118, 3.82, 18.239], [3.346, 3.898, 18.124], [1.786, 5.181, 23.716], [8.79, 2.374, 23.772], [1.681, 6.489, 19.931], [0.035, 6.475, 23.339], [1.384, 2.549, 14.462], [7.247, 10.164, 16.009], [5.237, 9.574, 16.243], [1.67, 4.179, 15.718], [3.408, 9.464, 14.355], [7.15, 8.33, 11.493], [10.362, 4.971, 16.343], [10.367, 8.959, 18.311], [1.583, 0.892, 15.533], [5.147, 2.729, 17.873], [7.341, 4.291, 15.813], [3.297, 6.07, 13.57], [8.774, 1.246, 19.818], [0.044, 10.178, 16.299], [3.672, 4.889, 15.316], [6.464, 0.331, 10.877], [4.527, 7.972, 14.101], [1.714, 8.84, 16.514], [10.131, 2.482, 13.807], [9.009, 3.318, 16.354]]}, "structure_after_r2SCAN": {"cell_angstrom": [10.5, 10.5, 29.0], "elements": "O Si O O O Si Si Si Si O O Si O O O O Si O O O O O O Si O Si O O O O O Si O O O O Si O O Si O O Si O Si Si O O O Si Si Si Si O Si Si O Si O O O Si Si O O O O O O O O O O Hf O O O Hf Hf Hf O O O Hf O O O O Hf Hf Hf Hf O Hf Hf O O O O O Hf Hf O O O Hf Hf Hf O O O O O O O Hf O O O O O O O Hf O O Hf Hf Hf O O Hf O O O O Hf O O O O O O Hf Sc Sc O O O O In O O In Sc O O In In O Sc O O O", "tags": "10011101111111000001100011010111011110101011100001010001110100000111000122221112212121111111212211222121222122221112111221121212211122112211221211111111111111111111", "positions_angstrom": [[2.073, 10.263, 12.034], [4.524, 10.298, 5.891], [1.972, 4.996, 6.437], [3.526, 0.063, 9.969], [3.53, 3.09, 10.659], [3.982, 2.819, 12.206], [3.104, 3.962, 7.007], [9.954, 7.034, 12.277], [5.983, 9.26, 10.898], [0.965, 8.833, 10.068], [0.559, 5.991, 12.854], [1.354, 8.867, 11.645], [4.259, 1.236, 12.316], [7.504, 2.493, 9.995], [4.598, 0.019, 7.529], [3.506, 0.895, 5.228], [0.924, 6.164, 6.902], [7.426, 4.479, 6.284], [9.435, 8.549, 8.601], [6.464, 8.347, 14.028], [5.275, 3.776, 12.428], [1.912, 10.171, 6.833], [0.801, 6.593, 8.472], [9.848, 1.529, 6.235], [2.368, 7.616, 11.791], [5.76, 5.1, 11.636], [3.828, 8.836, 5.667], [8.502, 1.259, 12.211], [4.62, 3.964, 6.34], [2.876, 3.125, 13.329], [2.107, 5.197, 10.919], [0.018, 7.674, 9.416], [3.237, 8.404, 8.186], [4.671, 9.226, 11.905], [0.026, 8.56, 12.542], [4.393, 6.355, 15.719], [3.628, -0.042, 11.598], [7.57, 10.186, 7.484], [3.188, 6.157, 18.13], [2.565, 8.672, 6.711], [9.836, 6.867, 10.66], [9.697, 3.078, 6.642], [8.434, 1.726, 13.809], [5.985, 6.271, 12.744], [7.111, 7.472, 12.868], [2.15, 1.126, 6.111], [9.974, 0.565, 7.548], [9.91, 5.659, 6.518], [6.497, 2.114, 6.871], [3.364, 4.603, 10.076], [7.138, 0.727, 6.301], [7.842, 1.12, 10.774], [8.919, 4.444, 6.99], [8.658, 4.427, 8.609], [4.135, 9.626, 8.814], [7.37, 4.012, 9.493], [5.442, 8.867, 9.435], [2.101, 6.09, 12.289], [6.092, 4.233, 8.486], [8.572, 8.406, 15.927], [2.488, 2.455, 7.007], [8.942, 10.105, 8.367], [6.124, 3.7, 6.943], [1.508, 7.546, 6.228], [8.492, 1.073, 5.456], [7.146, 4.92, 10.818], [8.818, 0.23, 9.84], [8.572, 6.832, 13.061], [3.309, 4.565, 8.472], [6.03, 0.002, 5.355], [0.724, 1.404, 5.378], [4.621, 5.52, 10.569], [3.058, 1.974, 21.632], [4.808, 3.091, 21.913], [-0.439, 4.501, 21.431], [4.801, 4.462, 23.382], [8.062, 5.423, 16.044], [6.663, 4.539, 19.308], [6.626, 9.795, 19.223], [6.561, 0.508, 23.022], [6.558, 9.751, 21.44], [8.353, 3.28, 19.739], [1.307, 9.712, 23.394], [4.763, 7.37, 17.462], [6.555, 7.225, 21.623], [4.835, 8.579, 19.685], [1.366, 8.558, 19.752], [4.824, 3.215, 15.837], [1.313, 1.909, 18.139], [3.191, -0.543, 19.318], [9.958, 9.775, 19.362], [2.901, 4.599, 19.339], [3.046, 4.502, 21.431], [8.345, 6.964, 17.409], [8.311, 3.09, 21.916], [8.304, 4.464, 23.383], [-0.13, 5.832, 17.376], [6.608, 3.115, 17.841], [8.313, 9.712, 23.392], [4.808, 9.712, 23.396], [4.805, 8.342, 21.923], [1.298, 7.316, 18.1], [3.055, 9.75, 21.439], [7.151, 2.679, 14.009], [-0.44, 1.975, 21.634], [3.051, 5.753, 23.016], [1.308, 3.092, 21.919], [-0.428, 4.678, 19.302], [-0.44, 9.752, 21.435], [-0.446, 7.226, 21.626], [4.812, 1.655, 23.442], [1.3, 6.905, 23.446], [8.383, 5.774, 19.152], [6.026, 5.919, 18.077], [6.935, 0.449, 17.374], [3.059, 0.505, 23.022], [4.888, 0.635, 19.215], [-0.404, 0.541, 17.601], [1.373, 0.552, 19.542], [1.311, 1.654, 23.45], [4.806, 6.902, 23.444], [3.027, 8.612, 17.778], [8.217, 8.611, 19.864], [6.553, 5.755, 23.012], [8.406, 0.316, 14.698], [6.551, 4.501, 21.427], [2.713, 9.631, 15.915], [8.306, 8.343, 21.919], [-0.44, 0.503, 23.023], [4.769, 3.71, 19.737], [6.697, 8.336, 17.65], [8.336, 1.92, 18.016], [6.562, 1.976, 21.629], [8.301, 6.904, 23.443], [2.949, 0.692, 17.428], [1.302, 3.259, 19.805], [1.304, 8.343, 21.92], [3.054, 7.225, 21.632], [-0.31, 3.172, 17.899], [2.848, 3.269, 17.834], [1.305, 4.463, 23.393], [8.309, 1.655, 23.449], [1.189, 5.828, 19.59], [-0.446, 5.756, 23.016], [1.248, 2.234, 14.18], [6.905, 9.544, 15.843], [4.817, 8.979, 16.003], [1.378, 3.786, 15.456], [3.014, 8.904, 14.148], [7.116, 8.258, 11.44], [9.909, 4.286, 15.946], [9.914, 8.174, 18.161], [1.296, 0.557, 15.224], [4.681, 2.144, 17.709], [6.833, 3.704, 15.666], [3.192, 5.857, 13.446], [8.324, 0.554, 19.539], [-0.445, 9.853, 15.741], [3.358, 4.535, 15.169], [6.458, 0.291, 10.875], [4.432, 7.649, 14.146], [1.12, 8.465, 16.231], [9.869, 2.538, 13.925], [8.504, 2.708, 16.156]]}, "run_times": ["melt and quench of 2 cells with the learned potential PET-MAD, 64 runs (164 atoms): 2,557 to 7,213 s each on 4 vCPUs (AMD EPYC, Intel Xeon).", "r²SCAN relaxation, 128 runs (164 atoms): 101 to 719 s each on 16 vCPUs (AMD EPYC, Intel Xeon).", "HSE06 single point, 4 runs (164 atoms): 594 to 761 s each on 16 vCPUs (AMD EPYC, Intel Xeon)."]}